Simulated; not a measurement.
{"formula": "ZnAl2O4", "space_group": "Fd-3m", "property": "the electronic and static permittivities, Born charges and optical vibrations at Γ", "method": {"name": "the dielectric response, starting from the crystal as relaxed in HSEsol", "program": "our DFT code", "run_in": "HSEsol", "as_run": ["Our DFT code calculated the response to a field and the vibrations at Γ by perturbation theory in HSEsol, for the relaxed crystal."], "by_quantity": ["birefringence: HSEsol, of the electrons alone, at long wavelengths; in size", "refractive index: HSEsol, of the electrons alone, at long wavelengths"], "in_general": "Perturbation theory gives the electronic permittivity and, except in most magnets, the Born charges. Where it can't take the ground state's functional, another stands in. Harmonic vibrations give the ions' part. Against measurements, r²SCAN's electronic permittivity was typically 5% off (HSE06's 2%), at worst 31% high or 66% low, and the top frequency 3%. Across 120 crystals, r²SCAN's static permittivity was typically 4% off below 20, and 21% above. Our DFT code gives the electrons' response and force constants. A repeat uses VASP. Our own scripts take slopes where runs give only forces or Berry phases, impose symmetry and sum rules, find the modes, and apply Gonze and Lee's formulas."}, "notes": ["Our DFT code calculated the response to a field and the vibrations at Γ by perturbation theory in HSEsol, for the relaxed crystal."], "values": {"electronic_permittivity": 3.14, "static_permittivity": 8.3, "refractive_index": 1.773, "birefringence": 0, "lowest_optical_vibration_at_Γ_in_cm⁻¹": 198, "highest_vibration_at_Γ_without_the_longitudinal_shift_in_cm⁻¹": 796, "highest_vibration_at_Γ_with_the_longitudinal_shift_in_cm⁻¹": 850}, "structure": {"origin_choice": 2, "cell": {"a": 8.025}, "sites": [["Zn", "8a", 0.125, 0.125, 0.125], ["Al", "16d", 0.5, 0.5, 0.5], ["O", "32e", 0.264, 0.264, 0.264]], "relaxed_in": "HSEsol", "starting_structure": "a measured one from the Crystallography Open Database"}, "notes_on_the_results": {"notes": ["Electronic permittivity ε∞, with the ions held: 3.14. Well below the gap and above the vibrations, the mean gives a refractive index of 1.773.", "Born charges in e, as means over directions: Zn +2.09, Al +2.91, O −1.98 (principal values −2.22, −1.85 and −1.85).", "Static permittivity, with the ions free and the cell held: 8.31. Of the 5.17 that the ions add to the mean, 3.08 comes from the vibration at 494 cm⁻¹ (kinetic energy 62% Al and 35% O), 0.77 from that at 557 cm⁻¹ (51% O and 44% Al) and 0.77 from that at 225 cm⁻¹ (55% Zn, 22% O and 22% Al). The polar vibrations' mean frequency, weighted by what each adds and taken over inverse squares, is 406 cm⁻¹.", "Optical vibrations at Γ, without the longitudinal shift, in cm⁻¹: 198 (×3), 225* (×3), 260 (×3), 369 (×3), 405 (×2), 430 (×2), 483 (×3), 494* (×3), 519 (×3), 557* (×3), 614 (×2), 673 (×3), 673* (×3), 681, 784, 796. Those marked * are infrared-active. The lowest one's kinetic energy is 94% Zn, and the highest one's 100% O. With the field that a long polar wave brings, the highest frequency in any direction is 850 cm⁻¹, and that vibration's kinetic energy is 56% O and 42% Al."]}, "run_times": {"this_calculation": ["Our DFT code, HSEsol DFPT Γ-point phonons with their ground state (14 atoms, 4×4×4 k-mesh): 3.6 min on 16 vCPUs (Intel Xeon).", "Our DFT code, HSEsol single point (14 atoms, 3×3×3 k-mesh): 13 s on 16 vCPUs (AMD EPYC).", "Our DFT code, HSEsol DFPT permittivity and Born charges with their ground state (14 atoms, 3×3×3 k-mesh): 37 s on 16 vCPUs (AMD EPYC).", "Together these used 71 vCPU-minutes."]}}